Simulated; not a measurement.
{"formula": "BaZn2", "space_group": "C2/c", "property": "pair of antisites", "of": {"defect": "Ba and Zn on each other's sites", "charge": 0}, "method": {"name": "r²SCAN supercell, relaxed in a fixed cell", "program": "dft", "known_error": "It wasn't checked against measurement; in our tests larger cells changed it by up to 0.52 eV, and may change it by more where the two atoms aren't neighbours or leave their sites."}, "structure": {"cell": {"a": 9.519, "b": 7.549, "c": 5.049, "beta": 121.59}, "sites": [["Ba", "4e", 0, 0.1859, 0.25], ["Zn", "8f", 0.1665, 0.4046, 0.9159]], "relaxed_in": "r²SCAN", "starting_structure": "a calculated one from the Materials Project"}, "values": {"energy_to_exchange_two_nearby_atoms_eV": null}, "ground_state": {"method": "r²SCAN", "program": "dft", "energy_above_hull_meV_per_atom": 25, "magnetic_order": "none"}, "notes_on_the_results": {"notes": ["Its energy isn't settled. Of the 22 atoms over 5.0 Å away, it moves 2 by more than the 0.5 Å that is allowed. The largest such move is Zn's 0.57 Å, so the supercell may be too small for it, or the crystal unstable. In a supercell of 48 atoms that repeats every 11.1 Å, the calculation gave 1.26 eV for the exchange of Ba–Zn (3.44 Å). A lone swap's energy in this crystal may be very different, so nothing here counts as a value. A learned potential (PET-OMat) gave DFT its first guess. Ba–Zn (3.30 Å), Ba–Zn (3.31 Å) and Ba–Zn (3.37 Å) don't count, since on relaxing one of the two atoms goes back to its own site.", "The remaining notes are on the crystal's structure and ground state.", "The crystal's structure is within 0.1 Å of space group Imma."]}, "run_times": {"this_property": ["The learned potential PET-OMat, relaxations of a supercell with an antisite pair (48 atoms, 6 defect positions): 92 s on 16 vCPUs (AMD EPYC).", "r²SCAN relaxation in a fixed cell, 8 runs (48 atoms, 16 k-points): from 59 s (6 steps) to 2.9 min (17 steps) on 16 vCPUs (AMD EPYC), summing to 13 min.", "r²SCAN single point, 2 runs: 28 s (6 atoms, 960 k-points) and 3.8 min (48 atoms, 120 k-points) on 16 vCPUs (AMD EPYC).", "r²SCAN single point (6 atoms, 128 k-points): 13 s on 4 vCPUs (AMD EPYC).", "Together these used 5.1 vCPU-hours.", "Its runs, timed or not, include those on the perfect crystal."]}}